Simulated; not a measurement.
{"formula": "NpCm2N4", "space_group": "Pbam", "property": "Mössbauer parameters", "of": {"nucleus": "237Np"}, "method": {"name": "r²SCAN", "program": "dft", "known_error": "In our tests its isomer shifts missed 6 measured ones by 6 mm/s on average, of a range of 92."}, "notes": ["The parameters are for atoms at rest. They are calculated with harder PAW data than usual. Velocities are for the γ ray of 59.54 keV. The coupling is eQVzz, for the ground level's tabulated quadrupole moment Q of +3886 mb (Stone, IAEA, INDC(NDS)-0833, 2021).", "The isomer shift is against NpAl₂, from the density at the nucleus by a straight line that is fitted to the measured shifts of 6 sites. So few sites, of which only one is in a metal, make the known error itself unsure. The one of Np(VI) was missed by 16 mm/s when it was left out of the fit. We haven't compared this nucleus's calculated couplings with measured ones.", "Spin–orbit coupling is left out, which can move the gradients at and beside Np and Cm. In our tests it moved some heavy elements' by next to nothing, and Bi's in Bi₂Se₃ by over half.", "The gradients are those of the magnetic state, whose order, uneven filling of the orbitals or slight distortion can give a site a gradient or an asymmetry that the structure's symmetry forbids.", "The remaining notes are on the crystal's structure and ground state.", "Nearly all the compounds of Cm from which the hull is built are copies of like elements' compounds, so a missing competing phase is likelier than usual.", "A partly filled 5f shell has several states in r²SCAN, and a calculation can end in one that is up to 0.1 eV per atom above the lowest, with another gap and another ranking of the magnetic orders.", "The ground state's moments on neptunium are the spins alone, without the orbital moments that spin–orbit coupling brings. The real moments on neptunium, and their order, may be quite different, or they may vanish.", "r²SCAN puts the filled 5f levels of neptunium too high and the empty ones too low, so the real gap may be much wider than r²SCAN's.", "The ground state's two gaps alone don't show whether spin–orbit coupling has inverted the bands.", "With spin–orbit coupling a gap in r²SCAN is usually too narrow, unless the bands are inverted, so it needn't be nearer the real one than the gap without.", "r²SCAN can choose the wrong magnetic order, or give one to a crystal that really has none."], "caution": "The crystal's structure or ground state is in some doubt; see the notes after the results.", "values": {"sites": {"Np": {"isomer_shift_mm_per_s": -46, "quadrupole_coupling_mm_per_s": null}}}, "structure": {"cell": {"a": 5.895, "b": 9.884, "c": 3.552}, "sites": [["Np", "2a", 0, 0, 0], ["Cm", "4h", 0.0634, 0.3229, 0.5], ["N", "4g", 0.1377, 0.8098, 0], ["N", "4h", 0.2277, 0.0448, 0.5]], "relaxed_in": "r²SCAN", "starting_structure": "a guess, made by putting other elements into another crystal's structure, with its cell estimated from like compounds, by learned potentials and a fit to DFT's volumes"}, "ground_state": {"method": "r²SCAN", "program": "dft", "energy_above_hull_meV_per_atom": 0, "magnetic_order": "ferromagnetic"}, "notes_on_the_results": {"notes": ["At Np the calculation gives a quadrupole coupling eQVzz of −103.91 mm/s, from Vzz = −53.1 along c and η = 0.62, with Vzz in 10²¹ V/m².", "No quadrupole coupling is given as a value, since the f shell may be partly filled, and this calculation can't be relied on for which of its orbitals are filled.", "No hyperfine field is given, since at Np it usually comes mostly from the 5f electrons' orbital moment, which needs spin–orbit coupling.", "The remaining notes are on the crystal's structure and ground state.", "The gap depends on the magnetic order: on the k-points of the final runs in r²SCAN, an order with opposed spins at +4.5 meV per Np or Cm atom has a gap about 0.5 eV wider than the given order's."]}, "run_times": {"this_property": ["r²SCAN single point with electric field gradients (14 atoms, 192 k-points, spin-polarised, 800 eV cutoff): 80 s on 16 vCPUs (Intel Xeon)."]}}